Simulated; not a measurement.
{"formula": "BaH2I", "space_group": "Fmmm", "property": "orbital make-up of the electronic states", "method": {"name": "r²SCAN+rVV10, with Löwdin's projections of the states", "program": "our DFT code", "known_error": "In our tests on 61 crystals, our DFT code and VASP agreed within 0.05 eV on a centre and 1 point on a share nine times in ten, but another choice of orbitals often changes a share by 10 to 60% of itself, and typically moves a centre by 0.1 eV, or by 0.3 for an early metal's d and 0.7 for a metal's p."}, "notes": ["Our DFT code projects the states on free atoms' orbitals, made orthogonal by Löwdin's method, and our own script averages over energy, so counts and shares are approximate.", "A shell's centre is the mean energy of the middle 80% of its filled states, over all its element's atoms, and its marks are the means around their 10% and 90% points. Its count includes its share of the bonds, so a formally empty shell has one too.", "Energies are from the valence-band top, and states are counted down to −12 eV, or −17 for Ba 5p and I 5p. A shell may have gaps between its marks, so its centre is a mean and needn't be a level. Weight in a distant band can pull a mark far out, and the centre too.", "The shares of the highest filled and the lowest empty state are means over any states that are degenerate with them. Those within 0.3 eV can differ, since a flatter band nearby can outweigh that state.", "The rest of the states lies in shells that aren't named, such as most elements' outer s, or in no orbital, as between the atoms. Most metals' empty p shells aren't projected on, so their neighbours' counts and shares take in part of that weight.", "The empty d shell of Ba is projected on for the shares, and not for the counts.", "The d shell of Ba is wide enough to take in part of the neighbours' states, so its weight in the filled states can be too high.", "These states are calculated without spin–orbit coupling, which would split Ba 5p and I 5p.", "The remaining notes are on the crystal's structure and ground state.", "The gap in r²SCAN+rVV10 is typically 20 to 30% too narrow, by our tests."], "structure": {"cell": {"a": 6.484, "b": 6.503, "c": 19.403}, "sites": [["Ba", "8i", 0, 0, 0.1797], ["H", "8f", 0.25, 0.25, 0.25], ["H", "8g", 0.0578, 0, 0], ["I", "8i", 0, 0, 0.3936]], "relaxed_in": "r²SCAN+rVV10", "starting_structure": "a calculated one from the Alexandria database"}, "values": {"filled_shells": {"Ba 5p": {"electrons_per_atom": 6.0, "centre_eV": -11.98, "lower_mark_eV": -12.5, "upper_mark_eV": -11.4}, "H 1s": {"electrons_per_atom": 1.3, "centre_eV": -2.81, "lower_mark_eV": -5.8, "upper_mark_eV": -0.6}, "I 5p": {"electrons_per_atom": 5.7, "centre_eV": -1.66, "lower_mark_eV": -2.3, "upper_mark_eV": -0.9}}, "shares_within_0.3_eV_of_the_valence_band_top_percent": {"I 5p": 57, "H 1s": 33, "Ba 5d": 4, "the rest": 6}, "shares_within_0.3_eV_of_the_conduction_band_bottom_percent": {"Ba 5d": 92, "I 5p": 1, "the rest": 7}, "shares_of_the_highest_filled_state_percent": {"I 5p": 61, "H 1s": 31, "Ba 5d": 1, "the rest": 6}, "shares_of_the_lowest_empty_state_percent": {"Ba 5d": 93, "the rest": 7}}, "ground_state": {"method": "r²SCAN+rVV10", "program": "our DFT code", "energy_above_hull_meV_per_atom": 31, "magnetic_order": "none"}, "notes_on_the_results": {"notes": ["The highest energy at which Ba 5p holds most of the states is −11.74 eV, with no empty range between that and the next filled states.", "The remaining notes are on the crystal's structure and ground state.", "The crystal's relaxation began in space group Cm with 8 atoms in the primitive cell, and ended within 0.03 Å of the higher symmetry of space group Fmmm."]}, "run_times": {"this_property": ["Our DFT code, r²SCAN+rVV10 single point with density of states, 2 runs (8 atoms, 108 k-points, 1,014-point k-mesh for the density of states): 50 to 57 s each on 16 vCPUs (Intel Xeon).", "Of these, the runs added for the analysis of the shells (methods run: r²SCAN+rVV10) used 15 vCPU-minutes.", "Of these, the runs added for the analysis of the band edges (methods run: r²SCAN+rVV10) used 13 vCPU-minutes.", "A calculation may also rest on runs that weren't added for it."]}}